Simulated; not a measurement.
{"formula": "SrZn2Sb2", "space_group": "P-3m1", "property": "surface energy and work function", "of": {"face": "(1 0 -1 0)", "termination": "half a plane of Sr, with ZnSb at 1.30 Å beneath it as cut"}, "method": {"name": "r²SCAN+rVV10 on a slab", "program": "dft", "known_error": "In our r²SCAN tests, work functions were 0.2 eV too low on average and up to 0.7 (37 faces of 16 crystals), and five elements' mean surface energies within 21% of measurement; compounds' are untested."}, "notes": ["The surface stress is rough: in our test on one face of a metal, it went from 0.8 to 1.9 N/m with the mesh and the thickness.", "The cut leaves half of one plane on each side, and a face that ends in a whole plane can have very different values.", "The cut breaks 8.7 Sr–Sb (3.32 Å) and 5.8 Zn–Sb (2.69 Å) bonds per nm², besides 8.7 Sr–Zn (3.83 Å) and 2.9 Zn–Zn (3.30 Å) contacts, for the two new faces together.", "The slab is bare and stoichiometric. A learned potential (PET-OMat) chose its cut and starting positions, from which r²SCAN+rVV10 relaxed it. A reconstruction may have been missed, and no other thickness was tried.", "The values leave out spin–orbit coupling."], "caution": "Some of these results are doubtful; see the notes after them.", "structure": {"cell": {"a": 4.486, "c": 7.684}, "sites": [["Sr", "1a", 0, 0, 0], ["Zn", "2d", "1/3", "2/3", 0.3669], ["Sb", "2d", "1/3", "2/3", 0.729]], "relaxed_in": "r²SCAN+rVV10", "starting_structure": "a measured one from the Crystallography Open Database", "slab": {"atoms": 40, "thickness_A": 15.5, "surface_cell": {"a": 7.68, "b": 8.97, "gamma": 90.0}}}, "values": {"surface_energy_J_per_m2": 0.7, "work_function_eV": null, "tensile_surface_stress_averaged_over_directions_N_per_m": 0.3, "outer_atoms_move_out_from_slab_middle_A": {"Sr": -0.2}}, "ground_state": {"method": "r²SCAN+rVV10", "program": "dft", "energy_above_hull_meV_per_atom": 0, "magnetic_order": "none"}, "notes_on_the_results": {"notes": ["The crystal has next to no gap, but the slab has one of 0.59 eV, and its Fermi level is taken at the middle of that. So its levels are unreliable, and aren't given as values.", "The remaining notes are on the crystal's structure and ground state.", "Learned potentials relaxed some other structures of this formula and put them higher, and DFT didn't calculate them, so one may still be lower.", "The ground state's bands, in r²SCAN+rVV10, touch or overlap only slightly, and that functional can close a real gap."]}, "run_times": {"this_property": ["The learned potential PET-OMat, first guess at the structure, which DFT may not use (5 atoms): 13 s on 4 vCPUs (AMD EPYC).", "The learned potential PET-OMat, screening and relaxations of candidate slabs, 3 runs (at most 112 atoms): from 30 s (1 face) to 3.0 min (12 faces) on 16 vCPUs (AMD EPYC), summing to 4.4 min.", "r²SCAN+rVV10 relaxation in a fixed cell, 3 runs (cell with vacuum): from 7 s (10 atoms, 81 k-points, 4 steps) to 94 s (40 atoms, 25 k-points, 8 steps) on 16 vCPUs (AMD EPYC), summing to 2.7 min.", "r²SCAN+rVV10 single point, 2 runs: 16 s (5 atoms, 1,521 k-points) and 20 s (10 atoms, 169 k-points, cell with vacuum) on 4 vCPUs (AMD EPYC).", "r²SCAN+rVV10 single point, 4 runs: from 20 s (5 atoms, 1,729 k-points) to 75 s (40 atoms, 56 k-points, cell with vacuum) on 16 vCPUs (AMD EPYC), summing to 3.2 min.", "r²SCAN+rVV10 single point with band energies, 3 runs (cell with vacuum): from 11 s (10 atoms, 169 k-points, bands at 16 k-points) to 1.7 min (40 atoms, 56 k-points, bands at 16 k-points) on 16 vCPUs (AMD EPYC), summing to 3.5 min.", "Together these used 3.7 vCPU-hours.", "These runs were for 3 cuts of its faces together."]}}